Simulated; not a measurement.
{"formula": "BiCoPtO6", "space_group": "P-31c", "property": "Bader charges", "method": {"name": "r²SCAN+U (U = 2.3 eV on Co), with Bader's analysis of the density", "program": "our DFT code", "known_error": "In our tests on over 100 crystals, our DFT code's and VASP's mean charges of an element differed by 0.01 e in the median, and by about 0.3 e at most, in perchlorates, where our DFT code's match a calculation with all the electrons."}, "notes": ["A Bader charge is not an oxidation state: in a salt it's usually smaller, and in an alloy it also counts how the atoms share the space.", "Our own script averages the atoms' charges, and gives any maximum of the density on a bond between two like atoms of a non-metal or metalloid to those atoms.", "Electrons between the atoms, as in an electride, count as an atom's unless the density has a maximum there.", "The values leave out spin–orbit coupling."], "caution": "The crystal's structure or ground state is in some doubt; see the notes after the results.", "structure": {"cell": {"a": 5.059, "c": 9.163}, "sites": [["Bi", "2b", 0, 0, 0], ["Co", "2c", "1/3", "2/3", 0.25], ["Pt", "2d", "2/3", "1/3", 0.25], ["O", "12i", 0.0124, 0.3697, 0.1344]], "relaxed_in": "r²SCAN+U (U = 2.3 eV on Co)", "starting_structure": "a calculated one from the Alexandria database"}, "values": {"mean_charges_e": {"Bi": 2.39, "Co": 1.57, "Pt": 1.79, "O": -0.96}, "mean_basin_volumes_Å3": {"Bi": 14.6, "Co": 7.0, "Pt": 11.8, "O": 11.4}}, "ground_state": {"method": "r²SCAN+U", "program": "our DFT code", "energy_above_hull_meV_per_atom": 70, "magnetic_order": "none"}, "notes_on_the_results": {"notes": ["The remaining notes are on the crystal's structure and ground state.", "The crystal comes out as a metal with its U, which suits insulators: a U favours moments, and an order of charges or orbitals that would open a gap can be missed.", "Spin–orbit coupling takes the ground state's density of states at the Fermi level from 0.31 to 0.22 per eV per atom."]}, "run_times": {"this_property": ["Our DFT code, r²SCAN+U single point with Bader charges (18 atoms, 600 k-points): 15 s on 16 vCPUs (AMD EPYC)."]}}